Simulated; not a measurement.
{"formula": "Cd2GeO4", "space_group": "Pnma", "property": "relaxed structure and ground state", "method": {"name": "r²SCAN0", "program": "dft", "in_general": "The crystal is relaxed with density functional theory in a plane-wave PAW code, using r²SCAN0, a hybrid of r²SCAN with a quarter of exact exchange, with spin. DFT starts from a learned potential's guess (PET-MAD or PET-OMat) where that lies near the starting structure, and from the starting structure too where the guess goes far. A few collinear magnetic orders are tried wherever a moment survives, and the relaxation keeps the starting symmetry unless such an order lowers it. All this is at 0 K, for perfectly ordered crystals, without zero-point energy, spin–orbit coupling, a Hubbard U or long-range dispersion forces. Here r²SCAN relaxes each crystal first and searches its magnetic orders. r²SCAN0 then relaxes it again on a coarser k-mesh, and its energy is corrected to the usual mesh by the change that r²SCAN shows between the two. In HSE06, where we tested it, that leaves an error of about 2 meV per atom in an insulator, and up to 20 in a metal. Where both functionals give a crystal no moments and a gap of over 0.15 eV, and r²SCAN shows that the coarser mesh displaces its structure, that is corrected in the same way.", "caveats": ["r²SCAN0 is meant for wide gaps. In our tests, those that it put under 5 eV were 0.8 eV too wide on average."]}, "values": {"volume_Å3_per_atom": 13.49, "density_g_per_cm3": 6.35, "formation_energy_eV_per_atom": -1.582, "band_gap_eV": 3.98, "least_direct_gap_eV": 3.98, "magnetic_order": "none"}, "structure": {"cell": {"a": 11.114, "b": 6.556, "c": 5.186}, "sites": [["Cd", "4a", 0, 0, 0], ["Cd", "4c", 0.2197, 0.25, 0.4889], ["Ge", "4c", 0.402, 0.25, 0.9332], ["O", "4c", 0.0467, 0.25, 0.7101], ["O", "4c", 0.4042, 0.25, 0.2661], ["O", "8d", 0.1647, 0.5394, 0.2815]], "relaxed_in": "r²SCAN0", "starting_structure": "a measured one from the Crystallography Open Database", "before_relaxation": {"space_group": "Pnma", "cell": {"a": 11.12, "b": 6.57, "c": 5.19}, "sites": [["Cd", "4a", 0, 0, 0], ["Cd", "4c", 0.221, 0.25, 0.478], ["Ge", "4c", 0.4, 0.25, 0.93], ["O", "4c", 0.041, 0.25, 0.706], ["O", "4c", 0.4, 0.25, 0.254], ["O", "8d", 0.164, 0.528, 0.276]]}}, "measured": ["Measured at an unlisted temperature: a = 11.120 Å, b = 6.570 Å and c = 5.190 Å (Kristallografiya 17, 217, 1972; COD 1525661). The relaxed volume is 0.3% smaller. In the measured cell, the relaxed fractional coordinates put every atom within 0.09 Å of its measured place."], "notes_on_the_results": {"notes": ["Relaxed Cd₂GeO₄: space group Pnma, 28 atoms in the primitive cell, 13.49 Å³ per atom, 6.35 g/cm³", "Neighbours: Cd1 has 6 O (2 at 2.28, 2 at 2.30 and 2 at 2.36 Å) [CdO₆ octahedron, angles 72 to 108°]. Cd2 has 6 O at 2.24 to 2.42 Å [CdO₆ octahedron, angles 70 to 114°]. Ge has 4 O (1 at 1.73, 2 at 1.75 and 1 at 1.77 Å) [GeO₄ tetrahedron, angles 101 to 117°]. O1 has 1 Ge at 1.77 Å and 3 Cd (1 at 2.24 and 2 at 2.28 Å). O2 has 1 Ge at 1.73 Å and 3 Cd (2 at 2.30 and 1 at 2.35 Å). O3 has 1 Ge at 1.75 Å and 3 Cd (1 at 2.27, 1 at 2.36 and 1 at 2.42 Å). The shortest Cd–Ge distance is 2.99 Å, Cd–Cd 3.28 Å and Ge–Ge 4.00 Å.", "Formation energy: −1.582 eV per atom, from hcp Cd (space group P6_3/mmc), Ge (space group Fd-3m) and O₂ molecules.", "Magnetism: no moments.", "r²SCAN had relaxed the crystal to 13.75 Å³ per atom.", "Band gap (r²SCAN0): 3.98 eV, direct, at Γ. On this structure r²SCAN's gap is 1.85 eV, and direct. r²SCAN0 is meant for wide gaps. In our tests, those that it put under 5 eV were 0.8 eV too wide on average."]}, "run_times": {"this_calculation": ["The learned potential PET-MAD, first guess at the structure, which DFT may not use (28 atoms): 11 s on 4 vCPUs (AMD EPYC).", "r²SCAN single point, 2 runs (28 atoms): 13 s (18 k-points) and 21 s (24 k-points, spin-polarised) on 4 vCPUs.", "r²SCAN single point, 2 runs (28 atoms, 108 k-points): 9 to 20 s each on 16 vCPUs.", "r²SCAN relaxation (28 atoms, 24 k-points, 5 steps): 7 s on 16 vCPUs (AMD EPYC).", "r²SCAN0 relaxation (28 atoms, 18 k-points, 5 steps): 2.5 min on 16 vCPUs (Intel Xeon).", "r²SCAN single point with band energies (28 atoms, 24 k-points, bands at 54 k-points): 14 s on 16 vCPUs (Intel Xeon).", "r²SCAN single point with band energies (28 atoms, 24 k-points, bands at 4 k-points): 18 s on 4 vCPUs (Intel Xeon).", "r²SCAN0 single point with band energies (28 atoms, 30 k-points, bands at 2 k-points): 2.2 min on 16 vCPUs (Intel Xeon).", "Together these used 93 vCPU-minutes."]}}